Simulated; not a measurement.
{"series": "The residual resistivity of metals with Rh on sites of the host, about 25 for each 100 of all the crystal's sites", "what_changes": "the host", "about": "These values are gathered from the members' own records, and the series may have further members that aren't given here. A pair of members is compared in the methods that have both. The methods disagree on it if two put it in opposite orders, each by more than any stated margin, and it's otherwise too close to tell if one is within that margin. Signs are counted likewise. A percentage is null where the mean size is within the margin. Agreement between methods doesn't show that they're right.", "quantities": [{"quantity": "the residual resistivity, in µΩ·cm", "methods_and_checks": ["The Kubo–Greenwood formula on plane-wave DFT in VASP, with our own extrapolation from an added scattering rate η to none, in three random supercells of about 200 sites, with their atoms at rest after relaxations by a learned potential and then PBEsol. The cells' scatter leaves a value unsure by several per cent or more, in all the methods alike, so close members' order is unsure. We didn't calculate whether a crystal would hold so much disorder. We compared about 680 of our results with about 3 defects for each 100 sites, in PBEsol, with the dilute limit by another method and program, which they needn't match exactly. In hosts with ample carriers, about 530 defects with no spin gave a median of 0.99 times that limit, with four fifths between 0.78 and 1.22 times, and all between 0.3 and 2.5. Another 70 weak scatterers, whose limit is under 5 µΩ·cm, gave 0.8 to 2.3 times, and 34 that were run with spin 0.2 to 1.9. In semimetals and other hosts with few carriers, 46 gave 0.1 to 3.3 times. That leaves out the cases that we call unresolved and ten whose guests lay in another place, and no larger amount was compared. The functionals share these errors, so their spread is no bound on them. This method narrowly passed its lab check on crystals. r²SCAN (or PBEsol, for three with moments) was off by a factor of 1.32 on average, where our limit for passing is 1.35, against the measured residual resistivities of 21 crystals with 2 to 26% of vacancies or solutes. It gave 0.6 to 1.3 times the measured value, but 3.5 times for one nitride whose perfect crystal is unstable. It put in the right order all ten pairs that differ only in amount, and whose measured values differ by over 20%. None had interstitials or exchanged atoms, and none was of NiAl, TiN, Ru, Mo, Rh or Ir."], "members": [{"member": "Ir (fcc), with 25.0 for each 100 of all its sites", "note": "Spin–orbit coupling, which these values lack, raised the resistivity of a lone defect of their sort by 60% in our other runs.", "r²SCAN": 3.3, "PBEsol": 3.1, "LDA": 3.1}, {"member": "Ru (hcp), with 25.0 for each 100 of all its sites", "r²SCAN": 10.1, "PBEsol": 10.5, "LDA": 10.1}], "agreement": {"margin": 2.0, "all methods": {"on_each_member's_sign": {"agree": 2, "disagree": 0}, "on_each_pair's_order": {"agree": 1, "disagree": 0}}, "PBEsol against r²SCAN": {"on_each_member's_sign": {"agree": 2, "disagree": 0}, "on_each_pair's_order": {"agree": 1, "disagree": 0}, "mean_difference": 0.1, "mean_absolute_difference_as_percent_of_the_mean_size": 4.5, "mean_absolute_difference_in_changes_between_members_as_percent_of_their_mean_size": 8.8}, "LDA against r²SCAN": {"on_each_member's_sign": {"agree": 2, "disagree": 0}, "on_each_pair's_order": {"agree": 1, "disagree": 0}, "mean_difference": -0.1, "mean_absolute_difference_as_percent_of_the_mean_size": 1.5, "mean_absolute_difference_in_changes_between_members_as_percent_of_their_mean_size": 2.9}}}]}